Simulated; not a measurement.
{"material": "amorphous SiO₂/largely crystalline HfO₂ with an oxide layer of 50% B and 50% V", "family": "dipole layers between amorphous silica and largely crystalline hafnia", "design": {"dopant": "B", "codopant": "V", "share": 50}, "added_cations_1e14_per_cm2": {"B": 3.63, "V": 3.63}, "method": "Learned potentials made this structure. NEP89 quenched the two films, and PET-MAD relaxed them, and then, with every mass set to 25 u, melted the middle of the stack at 5000 K, held it at 3200 K for 4.5 ps, cooled it to 1400 K in 9 ps and then to 100 K, and relaxed it. r²SCAN at 500 eV (PAW, Γ point, dipole correction) then relaxed it for up to 12 steps, towards 0.12 eV/Å. Atoms tagged 0 stayed where the potentials put them, and those tagged 2 moved as one body. The undoped stacks' and crystalline oxides' values were calculated beforehand in the DFT code, with the same PAW files. A threshold shift is the vacuum step of a blank, which is the same stack with a layer of HfO₂, less this stack's.", "check_against_measurements": "This method missed its check: for six elements, differences between mean shifts were 0.32 V off, where 0.25 was allowed and predicting no change gives 0.44. That supports a large change's direction, and not its size. The other quantities are unchecked. No measured shift was compared for B. No measured shift was compared for V.", "limits": "There is no silicon channel, gate metal or fixed charge, and the layer was put at the interface by hand. The potentials have no explicit long-range electrostatics. PET-MAD's energies favour large dipoles more than r²SCAN's do, so it probably exaggerates differences between layers. The slab's free faces can set its gap. The melt's height is fixed by an assumed volume for each oxide, which the added thickness mostly repeats.", "note": "This is one small glass. Its step scatters from glass to glass by 0.6 to 1.2 V, depending on the layer, so only the mean of many is a prediction. A state's shares are as the DFT code divides it among the atoms, and another division would give other shares.", "zero_of_the_shifts": "The blank only adds HfO₂ to HfO₂, which should shift nothing, yet its vacuum step lies 0.26 ± 0.05 V from that of the stack with no layer, for an unknown cause. So the zero of these shifts is unsure by about that much, and those from the blank were mostly more negative than the measured ones. This layer's mean shift is negative from the blank and positive from the stack with no layer, so the calculation doesn't show which way it moves a threshold.", "threshold_shift_of_all_cells_V": {"mean": -0.164, "standard_error": 0.074, "cells": 119, "mean_from_the_stack_with_no_layer": 0.111}, "r2SCAN": {"vacuum_step_hafnia_less_silica_eV": -2.136, "slab_gap_eV": 2.67, "highest_filled_state_shares": {"O": 0.95, "Si": 0.0, "Hf": 0.03, "V": 0.0, "B": 0.02}, "lowest_empty_state_shares": {"O": 0.25, "Si": 0.0, "Hf": 0.04, "V": 0.7, "B": 0.01}, "threshold_shift_V": 1.109, "largest_force_left_eV_per_angstrom": 0.291, "dopants": {"B": {"effective_coordination_number": 2.94, "oxygen_bond_angstrom": 1.369, "share_of_its_oxygens_on_Si": 0.42, "share_of_its_oxygens_on_Hf": 0.5}, "V": {"effective_coordination_number": 3.73, "oxygen_bond_angstrom": 1.708, "share_of_its_oxygens_on_Si": 0.07, "share_of_its_oxygens_on_Hf": 0.6}}, "Si_O_Si_bridges": 44, "oxygens_on_one_Si": 8, "O_O_bonds": 0}, "structure_from_the_learned_potentials": {"cell_angstrom": [10.5, 10.5, 29.0], "elements": "O Si O Si O O O O O O Si O Si O O O O Si O Si O O O Si O O Si O O O O Si Si Si O O Si O Si O O O O O O O Si Si Si O Si O Si Si O Si O O O O Si O Si Si O O O O O O Si O O Hf O O O O O O O Hf O O Hf O O Hf Hf Hf Hf O O O O O Hf O O O O O Hf O Hf Hf Hf O Hf O Hf Hf O O O Hf O Hf Hf O O O O Hf O O O O O O Hf O O Hf O O Hf O O Hf Hf O O O O O O V O O V O O O V B O V B O B B O O O O O O", "tags": "100011000101101101011011100110011111000111001110001001111000010000000100112112122211122211122211212112212121122112112112212212222112221121122211111111111111111111111111", "positions_angstrom": [[0.479, 4.506, 12.152], [8.499, 0.38, 6.261], [6.005, 5.307, 7.853], [9.253, 5.872, 6.796], [6.953, 1.968, 11.88], [6.928, 3.664, 9.757], [2.183, 1.842, 8.041], [8.112, 10.235, 7.704], [0.698, 2.908, 6.121], [6.126, 9.017, 9.096], [9.8, 2.844, 6.968], [9.705, 6.187, 10.68], [0.968, 1.716, 9.136], [5.594, 0.103, 7.234], [2.977, 3.515, 11.894], [1.572, 9.149, 13.919], [1.512, 9.627, 7.71], [6.367, 8.462, 10.589], [10.091, 1.973, 8.304], [8.972, 7.243, 9.678], [4.341, 3.998, 9.559], [7.318, 10.379, 5.249], [6.828, 0.954, 9.586], [4.064, 4.425, 11.106], [8.856, 6.655, 15.891], [7.854, 5.862, 5.963], [1.434, 7.113, 5.946], [9.047, 0.48, 11.087], [2.862, 8.213, 9.644], [1.994, 0.681, 5.681], [9.397, 4.352, 7.334], [10.221, 9.933, 10.653], [1.415, 10.223, 15.074], [1.382, 3.215, 11.838], [9.616, 8.728, 9.759], [5.001, 7.904, 11.208], [5.011, 2.874, 6.046], [5.503, 6.865, 5.745], [4.252, 7.87, 5.753], [7.48, 7.304, 10.357], [0.425, 9.232, 11.908], [0.851, 0.296, 9.892], [9.069, 6.907, 8.059], [4.816, 9.271, 5.037], [6.845, 9.705, 11.54], [3.426, 5.906, 11.02], [6.908, 3.529, 11.39], [2.5, 8.381, 8.102], [2.096, 2.129, 6.437], [8.59, 2.023, 6.238], [3.451, 7.511, 10.985], [5.71, 4.23, 5.465], [5.738, 3.947, 8.729], [9.529, 5.202, 11.979], [8.322, 4.161, 11.777], [7.431, 0.656, 11.072], [9.877, 2.897, 14.537], [1.685, 7.072, 7.566], [0.053, 6.23, 5.828], [9.991, 10.393, 5.955], [1.025, 9.971, 6.18], [5.518, 4.279, 11.848], [6.66, 10.376, 8.416], [6.28, 5.552, 6.252], [3.852, 8.416, 7.22], [5.303, 1.534, 5.164], [3.381, 3.003, 6.012], [5.571, 2.79, 7.59], [1.128, 8.597, 5.352], [1.101, 2.811, 10.301], [5.718, 0.02, 5.611], [2.946, 6.941, 5.261], [1.257, 2.596, 19.982], [3.264, 2.052, 16.398], [6.493, 9.204, 22.143], [5.274, 6.029, 15.31], [8.979, 4.161, 16.477], [6.49, 3.958, 22.144], [10.008, 8.14, 18.127], [8.243, 3.632, 23.955], [8.242, 8.883, 23.956], [4.74, 5.072, 22.438], [5.054, 7.987, 19.667], [2.838, 8.35, 18.507], [10.095, 1.332, 19.802], [9.991, 9.206, 22.139], [1.249, 1.189, 23.903], [8.241, 10.32, 22.43], [1.094, 4.038, 18.469], [3.011, 1.622, 19.851], [8.224, 4.499, 18.44], [9.994, 1.231, 21.948], [4.743, 1.189, 23.902], [2.989, 3.959, 22.145], [4.766, 5.451, 20.308], [8.258, 0.523, 20.27], [4.743, 10.319, 22.43], [4.698, 0.085, 20.243], [1.24, 3.629, 23.963], [6.637, 5.742, 18.271], [6.539, 3.659, 14.309], [6.492, 6.482, 21.953], [2.991, 7.735, 23.534], [7.962, 5.144, 20.369], [2.991, 2.482, 23.53], [5.043, 4.137, 18.752], [9.992, 2.485, 23.531], [1.014, 7.765, 20.064], [9.646, 2.104, 16.478], [1.237, 8.882, 23.957], [1.242, 5.07, 22.437], [1.087, 9.418, 18.349], [0.714, 5.663, 15.146], [2.994, 1.236, 21.942], [6.291, 0.211, 18.129], [3.048, 6.73, 19.792], [4.737, 3.63, 23.958], [6.665, 6.802, 19.963], [4.538, 9.494, 18.421], [9.995, 3.954, 22.144], [8.235, 1.192, 23.9], [1.85, 5.184, 20.038], [1.248, 6.442, 23.906], [1.24, 10.322, 22.429], [1.57, 5.616, 17.33], [2.996, 6.485, 21.95], [2.99, 9.21, 22.148], [9.991, 6.481, 21.953], [8.244, 6.441, 23.908], [9.652, 2.952, 18.587], [6.432, 1.317, 19.876], [6.49, 1.232, 21.944], [4.743, 8.879, 23.956], [6.493, 7.733, 23.535], [1.173, 2.689, 16.831], [4.76, 2.614, 20.124], [9.992, 7.738, 23.532], [4.033, 5.958, 17.91], [8.395, 7.81, 20.05], [6.49, 2.484, 23.528], [8.244, 5.071, 22.435], [4.742, 6.439, 23.912], [1.23, 0.047, 20.201], [3.215, 3.233, 18.273], [0.112, 0.772, 14.829], [1.243, 9.392, 16.41], [2.72, 6.839, 15.676], [9.963, 7.213, 19.522], [5.211, 1.311, 16.405], [2.672, 0.708, 15.14], [4.284, 6.838, 16.437], [7.697, 1.426, 16.577], [6.899, 3.044, 18.973], [5.704, 3.839, 16.853], [9.47, 5.421, 15.138], [1.647, 6.04, 16.073], [10.27, 0.519, 17.985], [5.351, 4.182, 15.23], [6.439, 1.031, 16.921], [0.972, 2.025, 12.898], [0.159, 1.954, 13.999], [1.503, 8.821, 12.623], [3.756, 3.466, 15.064], [9.977, 5.572, 18.868], [4.923, 8.383, 16.71], [3.044, 0.486, 18.144], [9.141, 5.839, 13.429], [2.513, 8.041, 12.162]]}, "structure_after_r2SCAN": {"cell_angstrom": [10.5, 10.5, 29.0], "elements": "O Si O Si O O O O O O Si O Si O O O O Si O Si O O O Si O O Si O O O O Si Si Si O O Si O Si O O O O O O O Si Si Si O Si O Si Si O Si O O O O Si O Si Si O O O O O O Si O O Hf O O O O O O O Hf O O Hf O O Hf Hf Hf Hf O O O O O Hf O O O O O Hf O Hf Hf Hf O Hf O Hf Hf O O O Hf O Hf Hf O O O O Hf O O O O O O Hf O O Hf O O Hf O O Hf Hf O O O O O O V O O V O O O V B O V B O B B O O O O O O", "tags": "100011000101101101011011100110011111000111001110001001111000010000000100112112122211122211122211212112212121122112112112212212222112221121122211111111111111111111111111", "positions_angstrom": [[0.613, 4.643, 12.061], [8.499, 0.38, 6.261], [6.005, 5.307, 7.853], [9.253, 5.872, 6.796], [7.092, 2.084, 11.856], [6.967, 3.712, 9.738], [2.183, 1.842, 8.041], [8.112, 10.235, 7.704], [0.698, 2.908, 6.121], [6.148, 9.031, 9.122], [9.8, 2.844, 6.968], [9.823, 6.244, 10.58], [0.979, 1.754, 9.128], [5.594, 0.103, 7.234], [3.075, 3.585, 11.87], [2.096, 9.916, 13.722], [1.512, 9.627, 7.71], [6.431, 8.534, 10.628], [10.091, 1.973, 8.304], [9.048, 7.319, 9.656], [4.372, 4.084, 9.586], [7.318, 10.379, 5.249], [6.845, 0.981, 9.572], [4.16, 4.531, 11.134], [9.212, 7.453, 15.624], [7.854, 5.862, 5.963], [1.434, 7.113, 5.946], [9.097, 0.521, 11.068], [2.887, 8.216, 9.65], [1.994, 0.681, 5.681], [9.397, 4.352, 7.334], [10.308, 9.991, 10.714], [2.043, 10.888, 14.978], [1.484, 3.347, 11.713], [9.761, 8.772, 9.795], [5.062, 7.982, 11.244], [5.011, 2.874, 6.046], [5.503, 6.865, 5.745], [4.252, 7.87, 5.753], [7.586, 7.413, 10.405], [0.51, 9.394, 12.039], [0.927, 0.368, 9.946], [9.069, 6.907, 8.059], [4.816, 9.271, 5.037], [6.883, 9.804, 11.555], [3.497, 6.004, 11.132], [7.024, 3.648, 11.37], [2.5, 8.381, 8.102], [2.096, 2.129, 6.437], [8.59, 2.023, 6.238], [3.502, 7.612, 11.031], [5.71, 4.23, 5.465], [5.738, 3.947, 8.729], [9.668, 5.344, 11.922], [8.416, 4.341, 11.77], [7.49, 0.735, 11.05], [10.358, 3.394, 14.472], [1.685, 7.072, 7.566], [0.053, 6.23, 5.828], [9.991, 10.393, 5.955], [1.025, 9.971, 6.18], [5.626, 4.375, 11.848], [6.66, 10.376, 8.416], [6.28, 5.552, 6.252], [3.852, 8.416, 7.22], [5.303, 1.534, 5.164], [3.381, 3.003, 6.012], [5.571, 2.79, 7.59], [1.128, 8.597, 5.352], [1.165, 2.936, 10.198], [5.718, 0.02, 5.611], [2.946, 6.941, 5.261], [1.995, 3.481, 19.902], [3.869, 2.791, 16.279], [7.247, 10.125, 22.072], [5.856, 6.867, 15.208], [9.722, 5.004, 16.376], [7.244, 4.878, 22.073], [10.745, 8.937, 17.993], [8.997, 4.552, 23.884], [8.997, 9.803, 23.885], [5.495, 5.992, 22.367], [5.852, 8.894, 19.525], [3.571, 9.246, 18.518], [10.849, 2.206, 19.738], [10.746, 10.126, 22.068], [2.003, 2.11, 23.832], [8.995, 11.241, 22.358], [1.863, 4.882, 18.319], [3.742, 2.499, 19.76], [8.964, 5.361, 18.364], [10.749, 2.151, 21.877], [5.497, 2.11, 23.831], [3.743, 4.879, 22.074], [5.549, 6.355, 20.223], [8.996, 1.437, 20.213], [5.497, 11.24, 22.359], [5.417, 0.979, 20.164], [1.994, 4.55, 23.892], [7.372, 6.593, 18.19], [7.065, 4.445, 14.188], [7.246, 7.402, 21.882], [3.745, 8.656, 23.463], [8.737, 6.039, 20.287], [3.745, 3.403, 23.459], [5.749, 5.017, 18.637], [10.746, 3.405, 23.46], [1.692, 8.645, 19.999], [10.32, 2.849, 16.449], [1.992, 9.803, 23.886], [1.996, 5.99, 22.366], [1.798, 10.245, 18.275], [1.173, 6.718, 14.878], [3.748, 2.156, 21.871], [7.004, 1.089, 18.075], [3.86, 7.64, 19.738], [5.492, 4.55, 23.887], [7.414, 7.671, 19.87], [5.262, 10.383, 18.296], [10.749, 4.875, 22.072], [8.989, 2.113, 23.829], [2.694, 6.088, 19.803], [2.002, 7.362, 23.835], [1.995, 11.242, 22.358], [2.158, 6.261, 16.957], [3.75, 7.406, 21.879], [3.744, 10.13, 22.077], [10.746, 7.402, 21.882], [8.998, 7.362, 23.837], [10.372, 3.794, 18.505], [7.162, 2.208, 19.799], [7.244, 2.152, 21.873], [5.497, 9.8, 23.885], [7.247, 8.654, 23.464], [1.866, 3.41, 16.757], [5.485, 3.511, 20.028], [10.746, 8.658, 23.461], [4.685, 6.841, 17.796], [9.132, 8.698, 19.945], [7.244, 3.405, 23.457], [8.998, 5.992, 22.364], [5.496, 7.359, 23.841], [1.978, 0.925, 20.138], [3.933, 4.062, 18.152], [0.624, 1.303, 14.957], [2.052, 10.081, 16.347], [3.299, 7.682, 15.489], [10.686, 8.054, 19.421], [5.858, 2.087, 16.332], [3.225, 1.477, 14.995], [4.848, 7.706, 16.289], [8.355, 2.281, 16.516], [7.628, 3.936, 18.912], [6.418, 4.682, 16.759], [9.962, 6.221, 15.002], [2.186, 6.88, 15.781], [10.974, 1.314, 17.949], [5.949, 5.012, 15.158], [7.102, 1.878, 16.845], [1.063, 2.158, 12.756], [0.49, 2.33, 13.972], [1.727, 9.186, 12.633], [4.376, 4.272, 15.027], [10.755, 6.402, 18.792], [5.474, 9.261, 16.567], [3.733, 1.335, 18.054], [9.431, 6.167, 13.315], [2.603, 8.235, 12.202]]}, "run_times": ["melt and quench of 2 cells with the learned potential PET-MAD, 64 runs (168 atoms): 3,073 to 8,856 s each on 4 vCPUs (AMD EPYC, Intel Xeon).", "r²SCAN relaxation, 128 runs (168 atoms): 133 to 904 s each on 16 vCPUs (AMD EPYC, Intel Xeon).", "HSE06 single point, 4 runs (168 atoms): 426 to 1,150 s each on 16 vCPUs (AMD EPYC, Intel Xeon)."]}